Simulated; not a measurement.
{"formula": "LaHg2", "space_group": "P6/mmm", "property": "phonon-limited electrical resistivity", "method": {"name": "An attempt at harmonic phonons and their coupling to each spin's electrons by linear response in PBEsol, without spin–orbit coupling", "program": "dft", "known_error": "It leaves out magnons and disorder of the spins, and in our tests it gave 0.24 to 0.79 times the measured resistivities of seven magnets that are ordered at 300 K, and Fe's current a polarisation of 21%, against 77% measured in a film (arXiv:2412.20531)."}, "notes": ["It's in PBEsol since we don't run r²SCAN's linear response on magnets.", "The remaining notes are on the crystal's structure and ground state.", "A measured crystal that otherwise matches it is reported with a distortion to a lower symmetry, which the calculated one lacks."], "caution": "The crystal's structure or ground state is in some doubt; see the notes after the results.", "values": {"resistivity_300K_microohm_cm": null}, "structure": {"cell": {"a": 5.021, "c": 3.645}, "sites": [["La", "1a", 0, 0, 0], ["Hg", "2d", "1/3", "2/3", 0.5]], "relaxed_in": "r²SCAN", "starting_structure": "a measured one from the Crystallography Open Database"}, "ground_state": {"method": "r²SCAN", "program": "dft", "energy_above_hull_meV_per_atom": 0, "magnetic_order": "ferromagnetic"}, "notes_on_the_results": {"notes": ["No value is given. PBEsol loses its moments, so the response would be of another state than the ground state's. Either state may be the real one.", "The remaining notes are on the crystal's structure and ground state.", "The crystal's relaxation began in space group P-3m1 with 3 atoms in the primitive cell, and ended within 0.03 Å of the higher symmetry of space group P6/mmm.", "DFT often gives a metal weak moments that the real one lacks, so this one's may not be real."]}, "run_times": {"this_property": ["PBEsol single point (3 atoms, 144 k-points, spin-polarised): 5 s on 4 vCPUs (Intel Xeon Platinum 8488C).", "PBEsol relaxation, 2 runs (3 atoms, 5 steps): 10 s (576 k-points) and 34 s (3,087 k-points) on 4 vCPUs (Intel Xeon).", "PBEsol relaxation (3 atoms, 3,087 k-points, spin-polarised, 2 steps): 8 s on 16 vCPUs (Intel Xeon).", "Together these used 5.4 vCPU-minutes."]}}